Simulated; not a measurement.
{"formula": "Y4CrOS6", "space_group": "Pmn2_1", "property": "relaxed structure and formation energy", "method": {"name": "r²SCAN", "program": "dft", "known_error": "On compounds other than oxides and halides in our tests, it missed measured formation enthalpies by 0.06 eV per atom and volumes by 1.6% on average. Its competing phases and elements may have used one too. Put on one zero, their energies agreed within 0.13 meV per atom in nine of ten, but about one magnetic run in fifty ended in another state."}, "notes": ["A learned potential took the relaxation's first steps, and DFT finished it. No distortion of lower symmetry was looked for, except any that an order of spins or orbitals brings, so the crystal may be unstable against one.", "The hull is built from a list of measured and predicted phases of these elements, in the same method. Most of those were relaxed by a learned potential and then loosely by DFT, which in a few left the potential's cell as it was.", "In our tests the cohesive energies of 22 transition metals missed by 0.4 eV per atom on average, and a compound carries its elements' errors in proportion.", "A label such as Y1 counts that element's sites, in the structure's order.", "r²SCAN can choose the wrong magnetic order, or give one to a crystal that really has none.", "r²SCAN puts the magnetic metals Cr, Fe and Co too low in energy beside many of their compounds, so this crystal's energy above the hull may be too high."], "caution": "Some of these results are doubtful; see the notes after them.", "values": {"formation_energy_eV_per_atom": -2.327, "energy_above_hull_meV_per_atom": 60, "cohesive_energy_eV_per_atom": 5.7, "band_gap_eV": 0.52, "gap_is_direct": false, "least_direct_gap_eV": 0.68, "density_g_per_cm3": 4.39, "volume_Å3_per_atom": 19.41, "magnetic_order": "ferrimagnetic", "kind_of_order_is_decided_in_this_method": true, "net_moment_μB_per_formula_unit": 0.0, "dimensions_of_bonding": 3, "is_polar": true, "nearest_neighbours_Å": {"Y–O": 2.23, "Cr–S": 2.39, "Y–S": 2.66}, "neighbours": {"Y1": "1 O at 2.27 Å and 7 S at 2.77 to 3.13 Å", "Y2, Y5 and Y6": "1 O at 2.24 to 2.27 Å, 7 S at 2.75 to 3.32 Å and 1 Cr at 3.23 to 3.35 Å", "Y3 and Y4": "1 O at 2.23 to 2.24 Å and 6 S (3 at 2.66 to 2.69 and 3 at 3.17 to 3.32 Å) [more S from 3.48 Å]", "Cr1": "6 S at 2.39 to 2.68 Å, 2 Y at 3.26 Å and 2 Cr at 3.26 and 3.27 Å [CrS₆ octahedron, uneven bonds, angles 78 to 99°]", "Cr2": "6 S at 2.45 to 2.80 Å, 3 Y (1 at 3.23 and 2 at 3.35 Å) and 2 Cr at 3.26 and 3.27 Å [CrS₆ octahedron, uneven bonds, angles 79 to 99°]", "O1 and O2": "4 Y at 2.23 to 2.27 Å", "S1": "2 Cr at 2.39 and 2.80 Å and 3 Y (1 at 2.77 and 2 at 2.79 Å)", "S2 and S6": "2 Cr at 2.49 to 2.61 Å and 4 Y (3 at 2.82 to 2.89 and 1 at 3.27 to 3.32 Å)", "S3": "6 Y (3 at 2.67 to 2.76 and 3 at 3.17 to 3.32 Å)", "S4": "5 Y (1 at 2.66, 2 at 2.78 and 2 at 3.05 Å)", "S5": "2 Cr at 2.45 and 2.68 Å and 4 Y at 2.82 to 3.19 Å", "S7": "5 Y at 2.69 to 3.13 Å", "S8": "5 Y (3 at 2.68 to 2.77 and 2 at 3.13 to 3.16 Å)"}, "shortest_distances_of_other_pairs_Å": {"Y–Y": 3.6}, "lowest_mixture_of_other_formulas": [{"formula": "Y2S3", "space_group": "Ia-3", "share_of_atoms": 0.625, "formation_energy_eV_per_atom": -2.408, "structure_is_by_analogy": true}, {"formula": "Y2O2S", "space_group": "P-3m1", "share_of_atoms": 0.208, "formation_energy_eV_per_atom": -3.516, "structure_is_from": "the Materials Project"}, {"formula": "Cr5S6", "space_group": "P-31c", "share_of_atoms": 0.153, "formation_energy_eV_per_atom": -0.976, "structure_is_from": "the Materials Project"}, {"formula": "Cr", "share_of_atoms": 0.014}], "energy_above_that_mixture_meV_per_atom": 60}, "structure": {"cell": {"a": 9.067, "b": 15.716, "c": 6.538}, "sites": [["Y", "2a", 0, 0.0496, 0], ["Y", "2a", 0, 0.45, 0.4601], ["Y", "2a", 0, 0.5836, 0.9908], ["Y", "2a", 0, 0.8996, 0.5306], ["Y", "4b", 0.1999, 0.6506, 0.4628], ["Y", "4b", 0.2072, 0.8545, 0.9946], ["Cr", "2a", 0, 0.252, 0.8199], ["Cr", "2a", 0, 0.2531, 0.3192], ["O", "2a", 0, 0.5823, 0.3333], ["O", "2a", 0, 0.9162, 0.8688], ["S", "2a", 0, 0.1256, 0.6175], ["S", "2a", 0, 0.3772, 0.0533], ["S", "2a", 0, 0.7171, 0.7374], ["S", "2a", 0, 0.7779, 0.2473], ["S", "4b", 0.1858, 0.1873, 0.0983], ["S", "4b", 0.187, 0.3113, 0.5658], ["S", "4b", 0.1942, 0.9818, 0.2902], ["S", "4b", 0.2008, 0.5176, 0.7358]], "relaxed_in": "r²SCAN", "before_relaxation": {"source": "a guess, made by putting other elements into another crystal's structure, and relaxing or resizing it with learned potentials", "space_group": "P6_3mc", "cell": {"a": 9.055, "c": 6.498}, "sites": [["Y", "2b", "1/3", "2/3", 0], ["Y", "6c", 0.1996, 0.8004, 0.4689], ["Cr", "2a", 0, 0, 0.3097], ["O", "2b", "1/3", "2/3", 0.3423], ["S", "6c", 0.125, 0.875, 0.0707], ["S", "6c", 0.4672, 0.5328, 0.7466]]}}, "notes_on_the_results": {"notes": ["The crystal's relaxation began in space group P6_3mc with 24 atoms in the primitive cell, and didn't keep that symmetry.", "Through its 1 O and 6 to 7 S, each Y shares faces with 0 to 4 Y and 0 to 1 Cr, edges with 5 to 12 Y and 0 to 1 Cr, and corners with 1 to 7 Y and 1 to 6 Cr. Through its 6 S, each Cr shares faces with 3 Y and 2 Cr, edges with 3 Y, and corners with 8 Y.", "The formation energy is relative to hcp Y (ferromagnetic in r²SCAN, unlike the real metal; the moments lower that metal by about 40 meV per Y atom), antiferromagnetic bcc Cr, O₂ molecules and orthorhombic S₈.", "The Y₂S₃ in the mixture lies 9 meV per atom below a measured form, which is in space group P2_1/m (COD 4030479).", "Another structure of this formula, one built by analogy with a form of La₄MnOS₆, in space group Cm, lies 2 meV per atom above the crystal, which counts as a tie, and has nearly the same volume.", "Its opposed Cr moments are equal, as in an antiferromagnet, and it counts as ferrimagnetic only because no symmetry relates their sites.", "Against the structure on which the magnetic orders were first compared, the lowest one's relaxation shifts atoms by up to 0.30 Å.", "The band gap runs from the top of the valence bands at the zone-boundary point k = (0, 0, 0.5) in the spin of the negative moments to the bottom of the conduction bands at Γ in the other. The least direct gap within one spin lies at Γ. Here k is in the reciprocal axes of the conventional cell.", "Without a U, the gap in r²SCAN of a compound with moments on an open d shell can be several times too narrow."]}, "run_times": {"relaxation_and_ground_state": ["The learned potential PET-OMat, first guess at the structure, which DFT may not use (24 atoms): 9 s on 4 vCPUs (AMD EPYC).", "r²SCAN single point (24 atoms, 36 k-points, spin-polarised): 36 s on 4 vCPUs (AMD EPYC).", "r²SCAN single point, 19 runs (spin-polarised): from 12 s (24 atoms, 80 k-points, light settings) to 5.8 min (48 atoms, 108 k-points, light settings) on 16 vCPUs (AMD EPYC), summing to 23 min.", "r²SCAN relaxation, 4 runs (spin-polarised): from 58 s (24 atoms, 150 k-points, 7 steps) to 2.9 min (48 atoms, 40 k-points, 8 steps) on 16 vCPUs (AMD EPYC), summing to 6.6 min.", "r²SCAN single point with band energies, 2 runs (48 atoms, 40 k-points, spin-polarised): 89 s (bands at 8 k-points) and 3.4 min (bands at 62 k-points) on 16 vCPUs (AMD EPYC).", "Together these used 9.3 vCPU-hours."]}}